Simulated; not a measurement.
{"formula": "Zr5In2C3", "space_group": "R-3m", "property": "surface energy and work function", "of": {"face": "(0 0 0 1)", "terminations": ["Zr, with C at 1.24 Å beneath it as cut", "In, with Zr at 2.53 Å and C at 3.68 Å beneath it as cut"]}, "method": {"name": "r²SCAN on a slab", "program": "dft", "known_error": "In our r²SCAN tests, work functions were 0.2 eV too low on average and up to 0.7 (37 faces of 16 crystals), and five elements' mean surface energies within 21% of measurement; compounds' are untested."}, "notes": ["The surface stress is rough: in our test on one face of a metal, it went from 0.8 to 1.9 N/m with the mesh and the thickness.", "The cut breaks 30.6 Zr–In (3.17 Å) bonds per nm², for the two new faces together.", "The slab's two sides differ, so its energy and stress are their means, and any pair of numbers is in the order of the terminations.", "The slab is bare and stoichiometric. A learned potential (PET-OMat) chose its cut and starting positions, from which r²SCAN relaxed it, with its middle held. A reconstruction may have been missed, and no other thickness was tried."], "values": {"mean_surface_energy_J_per_m2": 1.75, "work_function_eV": [4.52, 4.27], "mean_tensile_surface_stress_averaged_over_directions_N_per_m": 2.3, "outer_atoms_move_out_from_slab_middle_A": [{"Zr": -0.01}, {"In": -0.03}]}, "structure": {"cell": {"a": 3.364, "c": 53.093}, "sites": [["Zr", "3a", 0, 0, 0], ["Zr", "6c", 0, 0, 0.1901], ["Zr", "6c", 0, 0, 0.2849], ["In", "6c", 0, 0, 0.096], ["C", "3b", 0, 0, 0.5], ["C", "6c", 0, 0, 0.36]], "relaxed_in": "r²SCAN", "starting_structure": "a calculated one, made by putting other elements into a structure from the Materials Project or the Crystallography Open Database and relaxing it with the learned potential PET-OMat", "slab": {"atoms": 10, "thickness_A": 17.7, "surface_cell": {"a": 3.36, "b": 3.36, "gamma": 120.0}}}, "ground_state": {"method": "r²SCAN", "program": "dft", "energy_above_hull_meV_per_atom": 0, "magnetic_order": "none"}, "notes_on_the_results": {"notes": ["Another cut of this face gives 1.7 J/m², as the mean of its two sides."]}, "run_times": {"this_property": ["The learned potential PET-OMat, first guess at the structure, which DFT may not use (10 atoms): 9 s on 4 vCPUs (AMD EPYC).", "The learned potential PET-OMat, screening and relaxations of candidate slabs, 3 runs (at most 112 atoms): from 55 s (1 face) to 4.8 min (14 faces) on 16 vCPUs, summing to 7.4 min.", "r²SCAN relaxation in a fixed cell, 2 runs (10 atoms, 121 k-points, cell with vacuum, 4 steps): 18 to 38 s each on 4 vCPUs (Intel Xeon).", "r²SCAN relaxation in a fixed cell, 2 runs (40 atoms, 33 k-points, cell with vacuum, 5 steps): 36 s to 2.2 min each on 16 vCPUs (AMD EPYC).", "r²SCAN single point, 5 runs (10 atoms): from 15 s (289 k-points, cell with vacuum) to 3.2 min (1,564 k-points) on 4 vCPUs, summing to 6.8 min.", "r²SCAN single point, 2 runs (40 atoms, 68 k-points, cell with vacuum): 88 s to 2.2 min each on 16 vCPUs (AMD EPYC).", "Together these used 4.2 vCPU-hours.", "These runs were for 4 cuts of its faces together."]}}